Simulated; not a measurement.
{"formula": "Ca2Ir2ZnGe3", "space_group": "Cm", "property": "orbital make-up of the electronic states", "method": {"name": "r²SCAN, with Löwdin's projections of the states", "program": "our DFT code", "known_error": "In our tests on 61 crystals, our DFT code and VASP agreed within 0.05 eV on a centre and 1 point on a share nine times in ten, but another choice of orbitals often changes a share by 10 to 60% of itself, and typically moves a centre by 0.1 eV, or by 0.3 for an early metal's d and 0.7 for a metal's p."}, "notes": ["Our DFT code projects the states on free atoms' orbitals, made orthogonal by Löwdin's method, and our own script averages over energy, so counts and shares are approximate.", "A shell's centre is the mean energy of the middle 80% of its filled states, over all its element's atoms, and its marks are the means around their 10% and 90% points. Its count includes its share of the bonds, so a formally empty shell has one too.", "In our tests against measurement (in arXiv:1505.05245 and arXiv:2007.11150), r²SCAN put the d states of Zn and Cd 1.6 to 3.2 eV too high.", "Energies are from the Fermi level, and states are counted down to −12 eV, or −17 for Zn 3d, Ge 4s and Ge 4p. A shell may have gaps between its marks, so its centre is a mean and needn't be a level. Weight in a distant band can pull a mark far out, and the centre too.", "Densities of states are of both spins, and are converged to about 5%, except beside narrow peaks and in dips. Those at the Fermi level are averaged over about 0.1 eV, so beside a steep edge they take in its tail.", "The rest of the states lies in shells that aren't named, such as most elements' outer s, or in no orbital, as between the atoms. Most metals' empty p shells aren't projected on, so their neighbours' counts and shares take in part of that weight.", "The empty d shell of Ca is projected on for the shares, and not for the counts.", "The d shell of Ca is wide enough to take in part of the neighbours' states, so its weight at the Fermi level can be too high.", "These states are calculated without spin–orbit coupling, which would split Ir 5d."], "structure": {"cell": {"a": 10.528, "b": 4.149, "c": 6.93, "beta": 90.76}, "sites": [["Ca", "2a", 0, 0, 0], ["Ca", "2a", 0.1368, 0, 0.5028], ["Ir", "2a", 0.2774, 0, 0.9947], ["Ir", "2a", 0.8582, 0, 0.5193], ["Zn", "2a", 0.417, 0, 0.3056], ["Ge", "2a", 0.4177, 0, 0.6953], ["Ge", "2a", 0.7152, 0, 0.8103], ["Ge", "2a", 0.7326, 0, 0.2075]], "relaxed_in": "r²SCAN", "starting_structure": "a calculated one from the Open Quantum Materials Database"}, "values": {"filled_shells": {"Ir 5d": {"electrons_per_atom": 8.3, "centre_eV": -2.89, "lower_mark_eV": -5.3, "upper_mark_eV": -1.1}, "Zn 3d": {"electrons_per_atom": 10.0, "centre_eV": -7.27, "lower_mark_eV": -7.4, "upper_mark_eV": -7.0}, "Ge 4s": {"electrons_per_atom": 1.6, "centre_eV": -8.89, "lower_mark_eV": -11.0, "upper_mark_eV": -3.3}, "Ge 4p": {"electrons_per_atom": 3.1, "centre_eV": -3.43, "lower_mark_eV": -6.8, "upper_mark_eV": -0.7}}, "states_at_the_fermi_level_per_eV_per_atom": 0.42, "mean_states_per_eV_per_atom_in_ranges_from_the_fermi_level": {"−1.5 to 0 eV": 0.5, "−0.3 to 0 eV": 0.43, "0 to 0.3 eV": 0.4, "0 to 1.5 eV": 0.34}, "shares_at_the_fermi_level_percent": {"Ge 4p": 34, "Ir 5d": 28, "Ca 3d": 19, "Ge 4s": 4, "the rest": 16}, "states_at_the_fermi_level_per_eV_per_atom_of_its_element": {"Ca 3d": 0.31, "Ir 5d": 0.47, "Zn 3d": 0.013, "Ge 4s": 0.041, "Ge 4p": 0.37}}, "ground_state": {"method": "r²SCAN", "program": "our DFT code", "energy_above_hull_meV_per_atom": 109, "magnetic_order": "none"}, "notes_on_the_results": {"notes": ["Within 1.5 eV of the Fermi level the density of states, per eV and atom and averaged over about 0.1 eV, is highest (0.61) at −1.10 eV. Within 1.5 eV of the Fermi level it is lowest (0.30) at the upper end of that range."]}, "run_times": {"this_property": ["Our DFT code, r²SCAN single point with density of states, 2 runs (8 atoms, 405 k-points, 2,890-point k-mesh for the density of states): 71 to 73 s each on 16 vCPUs (AMD EPYC).", "Of these, the runs added for the analysis of the shells (methods run: r²SCAN) used 19 vCPU-minutes.", "Of these, the runs added for the analysis of the Fermi level (methods run: r²SCAN) used 19 vCPU-minutes.", "A calculation may also rest on runs that weren't added for it."]}}